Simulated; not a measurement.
{"material": "amorphous Sc₀.₇Y₀.₃O₁.₅ on GaN", "family": "amorphous insulators on GaN and silicon carbide", "design": {"channel": "GaN", "host": "Sc", "guest": "Y", "share": 0.3, "nitrogen": 0}, "what": "one cell of amorphous Sc₀.₇Y₀.₃O₁.₅", "formula": "Sc28Y12O60", "method": "Quenched from the melt with the learned potential PET-MAD, which also gave the vibrations, and relaxed with its cell in r²SCAN (our DFT code). The gap with vibrations is from one snapshot, so its difference from the gap at rest is noisy. A gap is at Γ. It passes over one filled level for every 20 anions, and up to as many empty ones that are spread over fewer than ten atoms. Our DFT code is version 0.2.0, and VASP is version 6.6.1, in our patched build r10. PET-MAD gives forces in two ways, as the gradient of its energy and by a quicker direct prediction, which needn't agree with it. This cell was quenched with the gradient, and the glasses in the method's own check against measurements with the direct forces. The optical permittivity is from r²SCAN in VASP.", "check_against_measurements": {"summary": "Barriers for holes were compared with 18 photoemission values from three groups, mostly of simple oxides on GaN. A change of insulator within one group's values was 0.63 eV off, against 1.03 eV for predicting no change, but among the metal oxides alone it was hardly better than predicting no change. Barriers for electrons failed the same check (1.6 eV off, no better than no change), and oxynitrides, the interface's own dipole and the other properties are unchecked.", "properties": {"barrier for holes": {"bar": "missed, with an error in a change of 0.63 eV, where 0.5 was allowed and predicting no change gives 1.03", "least_change_taken_as_resolved": "0.65 eV"}}, "failed": {"barrier for electrons": "an error in a change of 1.63 eV, against a bar of 0.50 and 1.60 for predicting no change"}}, "known_limit": "Against 12 measured cases on GaN and SiC, ten of this method's conduction edges were within about 0.8 eV, as often high as low. MgO's was about 3 eV too low, and that of an oxide of Al and Ti 1.5 eV too high. So a change in the barrier for electrons between insulators was no better than predicting none.", "caveats": ["By our own rule, a cell is partly crystallised if its cations' strongest Bragg peak is over half a perfect crystal's. Glassy ones have 0.15 to 0.4 of it, and some lie between.", "The hybrid's gaps of these glasses can miss those of real films by about 2 eV either way. Silica's is 9.9 eV against a measured 8.9 (Afanas'ev and Stesmans, 2000), and MgO's barriers on GaN are 2.3 eV for holes and 0.1 for electrons, against a measured 1.2 and 2.8 (Supardan and colleagues, 2019)."], "quench_ps": 13.8, "partly_crystallised": false, "density_g_cm3": 4.064, "optical_permittivity_zz": 4.023, "gap_ev": {"r2scan": 4.295, "hse06": 5.37, "dielectric_dependent_pbe0": 6.102, "dielectric_dependent_pbe0_with_vibrations": 5.979}, "cations": {"Sc": {"anions_around": 5.607, "median_bond_angstrom": 2.093}, "Y": {"anions_around": 6.583, "median_bond_angstrom": 2.303}}, "largest_force_left_ev_angstrom": 0.055, "structure_from_learned_potential": {"lattice_angstrom": [[11.043, 0.0, 0.0], [0.0, 11.043, 0.0], [0.0, 0.0, 11.043]], "sites_fractional": [["O", 0.6406, 0.3254, 0.9819], ["Sc", 0.9873, 0.1281, 0.6144], ["Sc", 0.5017, 0.4934, 0.2432], ["Sc", 0.0078, 0.4946, 0.2629], ["O", 0.947, 0.0489, 0.294], ["O", 0.818, 0.6542, 0.886], ["O", 0.1315, 0.1276, 0.4971], ["Sc", 0.6962, 0.79, 0.8457], ["Sc", 0.4748, 0.6786, 0.4747], ["Y", 0.2644, 0.471, 0.4488], ["O", 0.7235, 0.0935, 0.0479], ["O", 0.8327, 0.8046, 0.2307], ["Sc", 0.4776, 0.6964, 0.992], ["Sc", 0.7047, 0.8306, 0.5574], ["O", 0.6771, 0.7885, 0.023], ["O", 0.1474, 0.5514, 0.147], ["O", 0.9394, 0.3186, 0.224], ["O", 0.8504, 0.4043, 0.876], ["Sc", 0.241, 0.0116, 0.4103], ["O", 0.1766, 0.3135, 0.0415], ["Sc", 0.9956, 0.5861, 0.5335], ["Sc", 0.2378, 0.4971, 0.0061], ["O", 0.8678, 0.5013, 0.6432], ["O", 0.1501, 0.4986, 0.6119], ["O", 0.4495, 0.1663, 0.104], ["Y", 0.9024, 0.7632, 0.047], ["O", 0.9898, 0.1742, 0.9601], ["Y", 0.7836, 0.3145, 0.3561], ["O", 0.1499, 0.3643, 0.331], ["Sc", 0.7391, 0.5656, 0.5003], ["O", 0.559, 0.5462, 0.8889], ["O", 0.9713, 0.9487, 0.5915], ["Sc", 0.0466, 0.2104, 0.3533], ["O", 0.8834, 0.5014, 0.3978], ["O", 0.1784, 0.1221, 0.256], ["O", 0.4037, 0.0341, 0.327], ["O", 0.31, 0.2919, 0.5921], ["Sc", 0.9345, 0.5491, 0.8032], ["O", 0.9115, 0.2406, 0.4987], ["O", 0.393, 0.435, 0.0909], ["O", 0.8559, 0.722, 0.5113], ["Y", 0.9789, 0.3575, 0.0256], ["Sc", 0.7861, 0.0068, 0.2026], ["O", 0.685, 0.1486, 0.2882], ["Y", 0.7134, 0.504, 0.0169], ["O", 0.897, 0.5465, 0.1076], ["Sc", 0.4442, 0.8847, 0.6698], ["O", 0.3661, 0.7145, 0.637], ["O", 0.3668, 0.6207, 0.3379], ["Sc", 0.0026, 0.8555, 0.7384], ["O", 0.2932, 0.6666, 0.9464], ["O", 0.4537, 0.5129, 0.5547], ["Y", 0.5017, 0.3179, 0.5325], ["O", 0.1381, 0.8826, 0.3259], ["O", 0.0246, 0.6835, 0.6984], ["O", 0.1684, 0.848, 0.8092], ["O", 0.3415, 0.4838, 0.7929], ["O", 0.5968, 0.9266, 0.223], ["O", 0.1036, 0.6169, 0.3852], ["Sc", 0.2898, 0.1247, 0.6702], ["O", 0.92, 0.9655, 0.0743], ["O", 0.7499, 0.9404, 0.4228], ["O", 0.5707, 0.6178, 0.13], ["O", 0.4139, 0.3605, 0.346], ["O", 0.6573, 0.9177, 0.7085], ["Sc", 0.0783, 0.9897, 0.1662], ["Sc", 0.4924, 0.5973, 0.7252], ["Sc", 0.5834, 0.0196, 0.395], ["Y", 0.7753, 0.3319, 0.6991], ["O", 0.6524, 0.3933, 0.2155], ["Sc", 0.2325, 0.8461, 0.9782], ["Y", 0.3002, 0.2736, 0.2015], ["O", 0.8694, 0.8869, 0.8558], ["Sc", 0.6583, 0.7557, 0.2182], ["O", 0.1163, 0.1771, 0.74], ["Sc", 0.6147, 0.1004, 0.7093], ["O", 0.6232, 0.6409, 0.3698], ["O", 0.8093, 0.1414, 0.7459], ["Sc", 0.1701, 0.1653, 0.9297], ["Y", 0.2161, 0.6516, 0.7521], ["O", 0.4448, 0.05, 0.7501], ["Sc", 0.2125, 0.3676, 0.7313], ["O", 0.6866, 0.39, 0.5143], ["O", 0.5037, 0.7713, 0.8271], ["O", 0.6357, 0.6659, 0.6271], ["O", 0.1013, 0.8054, 0.0926], ["O", 0.5774, 0.1309, 0.5379], ["O", 0.3051, 0.9702, 0.5757], ["Y", 0.2137, 0.7121, 0.2427], ["O", 0.58, 0.2919, 0.7282], ["O", 0.3759, 0.825, 0.1032], ["O", 0.1001, 0.4849, 0.8702], ["Sc", 0.4367, 0.9908, 0.1581], ["Sc", 0.6209, 0.2249, 0.1254], ["Sc", 0.8528, 0.0641, 0.9275], ["O", 0.3095, 0.242, 0.8377], ["Y", 0.4711, 0.3493, 0.894], ["O", 0.2152, 0.0213, 0.0295], ["O", 0.5289, 0.8585, 0.5002], ["Y", 0.9397, 0.8735, 0.4038]]}, "structure_after_r2scan": {"lattice_angstrom": [[11.003, 0.028, -0.143], [0.028, 11.158, 0.193], [-0.143, 0.193, 10.939]], "sites_fractional": [["O", 0.6537, 0.3273, 0.9664], ["Sc", 0.9874, 0.1258, 0.6112], ["Sc", 0.5031, 0.4951, 0.2453], ["Sc", 0.9977, 0.4981, 0.2662], ["O", 0.9495, 0.0453, 0.2922], ["O", 0.8204, 0.6582, 0.8872], ["O", 0.135, 0.1221, 0.4979], ["Sc", 0.6974, 0.7924, 0.8434], ["Sc", 0.4705, 0.677, 0.4723], ["Y", 0.2619, 0.4663, 0.4477], ["O", 0.7293, 0.0978, 0.0458], ["O", 0.8277, 0.807, 0.2353], ["Sc", 0.4811, 0.6987, 0.9898], ["Sc", 0.7029, 0.8278, 0.5496], ["O", 0.6762, 0.7912, 0.0216], ["O", 0.1421, 0.5471, 0.1456], ["O", 0.9313, 0.3226, 0.2254], ["O", 0.8621, 0.4106, 0.9015], ["Sc", 0.2431, 0.014, 0.4015], ["O", 0.1944, 0.311, 0.0366], ["Sc", 0.99, 0.581, 0.5372], ["Sc", 0.2408, 0.4993, 0.0101], ["O", 0.8638, 0.494, 0.6567], ["O", 0.1504, 0.5018, 0.6106], ["O", 0.4566, 0.1803, 0.0835], ["Y", 0.8982, 0.7638, 0.0518], ["O", 0.0041, 0.1655, 0.98], ["Y", 0.7775, 0.3142, 0.3655], ["O", 0.1506, 0.3619, 0.3282], ["Sc", 0.7342, 0.5602, 0.5076], ["O", 0.5626, 0.5443, 0.8908], ["O", 0.965, 0.9486, 0.5909], ["Sc", 0.0449, 0.2103, 0.3488], ["O", 0.8788, 0.4964, 0.4064], ["O", 0.1727, 0.1267, 0.2487], ["O", 0.4, 0.0533, 0.3057], ["O", 0.3015, 0.2957, 0.5884], ["Sc", 0.937, 0.5513, 0.8105], ["O", 0.9182, 0.2325, 0.4846], ["O", 0.398, 0.4374, 0.0963], ["O", 0.853, 0.7183, 0.5112], ["Y", 0.9956, 0.349, 0.0367], ["Sc", 0.7849, 0.006, 0.206], ["O", 0.6858, 0.1506, 0.2861], ["Y", 0.7163, 0.5046, 0.0283], ["O", 0.8922, 0.5635, 0.1223], ["Sc", 0.4475, 0.8838, 0.6623], ["O", 0.3649, 0.7154, 0.6325], ["O", 0.3622, 0.6175, 0.3342], ["Sc", 0.9978, 0.8518, 0.7397], ["O", 0.2948, 0.6671, 0.9459], ["O", 0.4519, 0.5126, 0.5581], ["Y", 0.4989, 0.3184, 0.5399], ["O", 0.1416, 0.8832, 0.3221], ["O", 0.0224, 0.6822, 0.6988], ["O", 0.1677, 0.8479, 0.805], ["O", 0.3419, 0.4821, 0.7969], ["O", 0.5927, 0.9341, 0.2153], ["O", 0.093, 0.619, 0.3833], ["Sc", 0.2843, 0.1233, 0.6645], ["O", 0.9171, 0.9608, 0.0776], ["O", 0.7486, 0.9411, 0.4156], ["O", 0.574, 0.6195, 0.1313], ["O", 0.4177, 0.3614, 0.3502], ["O", 0.6551, 0.9167, 0.6978], ["Sc", 0.0776, 0.9926, 0.1614], ["Sc", 0.4928, 0.5969, 0.7266], ["Sc", 0.579, 0.024, 0.3869], ["Y", 0.7541, 0.3394, 0.7476], ["O", 0.6534, 0.3939, 0.2083], ["Sc", 0.2361, 0.8444, 0.9757], ["Y", 0.3114, 0.2669, 0.2081], ["O", 0.8684, 0.8914, 0.8565], ["Sc", 0.6528, 0.7615, 0.2179], ["O", 0.1143, 0.1664, 0.7439], ["Sc", 0.6112, 0.0975, 0.7073], ["O", 0.6186, 0.637, 0.3702], ["O", 0.8027, 0.1505, 0.7552], ["Sc", 0.1823, 0.1615, 0.9318], ["Y", 0.2166, 0.6525, 0.7498], ["O", 0.4433, 0.0422, 0.7496], ["Sc", 0.2139, 0.3696, 0.7326], ["O", 0.6843, 0.3862, 0.526], ["O", 0.5061, 0.7693, 0.8209], ["O", 0.6336, 0.6649, 0.6261], ["O", 0.1023, 0.8081, 0.0874], ["O", 0.5702, 0.13, 0.533], ["O", 0.3117, 0.9733, 0.5667], ["Y", 0.2042, 0.7081, 0.2433], ["O", 0.5646, 0.2809, 0.7353], ["O", 0.389, 0.8271, 0.0918], ["O", 0.1058, 0.4852, 0.8697], ["Sc", 0.432, 0.9992, 0.1369], ["Sc", 0.6309, 0.228, 0.1186], ["Sc", 0.8591, 0.0648, 0.9306], ["O", 0.3124, 0.2365, 0.8301], ["Y", 0.4653, 0.3433, 0.9049], ["O", 0.2365, 0.0174, 0.0351], ["O", 0.5261, 0.8567, 0.4873], ["Y", 0.9422, 0.8709, 0.4049]]}, "run_times": ["r²SCAN and HSE06 on the channel's crystal in our DFT code (4 atoms): 11 s on 16 vCPUs (Intel Xeon).", "melt and quench of the insulator on the channel with PET-MAD, 10 runs (287 atoms): 957 to 1,281 s each on 16 vCPUs (AMD EPYC, Intel Xeon).", "r²SCAN relaxation of the stack in our DFT code, 10 runs (377 atoms): 318 to 1,004 s each on 16 vCPUs (AMD EPYC, Intel Xeon).", "melt, quench and vibrations of the glass with PET-MAD, on its energy's gradient, 6 runs (100 atoms): 3,804 to 4,006 s each on 4 vCPUs (AMD EPYC).", "r²SCAN relaxation of the glass in our DFT code, 6 runs (100 atoms): 79 to 200 s each on 16 vCPUs (AMD EPYC, Intel Xeon).", "levels of the glass in our DFT code, once with HSE06 and twice with dielectric-dependent PBE0, 6 runs (100 atoms): 194 to 535 s each on 16 vCPUs (AMD EPYC, Intel Xeon)."]}